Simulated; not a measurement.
{"formula": "Pb2Gd2O7", "space_group": "Fd-3m", "property": "Mössbauer parameters", "of": {"nucleus": "155Gd"}, "method": {"name": "r²SCAN", "program": "dft", "known_error": "In our tests its isomer shifts missed 17 measured ones by 0.02 mm/s on average, of a range of 0.7."}, "notes": ["The parameters are for atoms at rest. Velocities are for the γ ray of 86.5 keV. The coupling is eQVzz, for the ground level's tabulated quadrupole moment Q of +1270 mb (Stone, IAEA, INDC(NDS)-0833, 2021).", "The isomer shift is against a source in SmPd₃, from the density at the nucleus by a straight line that is fitted to the measured shifts of 17 sites. Thirteen of those sites are in closely related silicides, and none is in an oxide. In our tests on three metals, Vzz was 0.4 to 1.6 times the measured one.", "Spin–orbit coupling is left out, which can move the gradients at and beside Pb and Gd. In our tests it moved some heavy elements' by next to nothing, and Bi's in Bi₂Se₃ by over half.", "The gradients are those of the magnetic state, whose order, uneven filling of the orbitals or slight distortion can give a site a gradient or an asymmetry that the structure's symmetry forbids.", "The remaining notes are on the crystal's structure and ground state.", "The gap in r²SCAN is typically 20 to 30% too narrow, by our tests.", "r²SCAN can choose the wrong magnetic order, or give one to a crystal that really has none."], "values": {"sites": {"Gd": {"isomer_shift_mm_per_s": 0.59, "quadrupole_coupling_mm_per_s": -6.07, "Vzz_1e21_V_per_m2": -13.8, "asymmetry": 0, "Vzz_axis": "along ⟨111⟩ (towards a neighbouring O)"}}}, "structure": {"origin_choice": 2, "cell": {"a": 10.748}, "sites": [["Pb", "16c", 0, 0, 0], ["Gd", "16d", 0.5, 0.5, 0.5], ["O", "8b", 0.375, 0.375, 0.375], ["O", "48f", 0.3455, 0.125, 0.125]], "relaxed_in": "r²SCAN", "starting_structure": "a guess, made by putting other elements into another crystal's structure, and relaxing or resizing it with learned potentials"}, "ground_state": {"method": "r²SCAN", "program": "dft", "energy_above_hull_meV_per_atom": 0, "magnetic_order": "antiferromagnetic"}, "notes_on_the_results": {"notes": ["No hyperfine field is given, since in our tests at Eu and Gd its contact part was 3 to 8 times the whole measured field."]}, "run_times": {"this_property": ["r²SCAN single point with electric field gradients (22 atoms, 5×5×5 k-mesh, spin-polarised): 29 s on 16 vCPUs (Intel Xeon)."]}}